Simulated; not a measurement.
{"formula": "La5CuZn4", "space_group": "P4/mmm", "property": "magnetic ground state among collinear orders", "method": {"name": "r²SCAN", "program": "dft", "known_error": "On metals with no moment on V to Ni or in an f shell in our tests, it told rightly whether a magnet has a net moment or is an antiferromagnet in 4 of 7, gave moments to 7 of 18 that have no magnetic order, and made weak magnets' moments several times too large. Its competing phases and elements may have used any of our builds. Put on one zero, their energies agreed within 0.13 meV per atom in nine of ten, but about one magnetic run in fifty ended in another state."}, "values": {"magnetic_order": "none", "kind_of_order_is_decided_in_this_method": true, "net_moment_μB_per_formula_unit": 0.0}, "structure": {"cell": {"a": 3.74, "c": 18.585}, "sites": [["La", "1a", 0, 0, 0], ["La", "2g", 0, 0, 0.202], ["La", "2g", 0, 0, 0.4042], ["Cu", "1d", 0.5, 0.5, 0.5], ["Zn", "2h", 0.5, 0.5, 0.1009], ["Zn", "2h", 0.5, 0.5, 0.3022]], "relaxed_in": "r²SCAN", "starting_structure": "a calculated one from the Alexandria database"}, "ground_state": {"method": "r²SCAN", "program": "dft", "energy_above_hull_meV_per_atom": 11}, "notes_on_the_results": {"notes": ["No lower state came from starting with parallel or opposed spins."]}}